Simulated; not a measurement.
{"formula": "FeIn2SnO6", "space_group": "P1", "property": "refractive index and optical absorption", "method": {"name": "r²SCAN+U by independent particles, moved to HSE06's gap, without excitons, local fields, phonons or spin–orbit coupling", "program": "dft", "known_error": "We have no test on magnets, and in our tests on 54 other crystals with direct gaps over 1.2 eV, it missed the refractive index measured below the gap by 3% on average."}, "notes": ["Those differ slightly, which adds to the error of any difference between the runs, and can by itself fail a check.", "HSE06 can hold up moments and open a false gap in a compound that is really a metal, as many with one d electron or a mixed valence are.", "The onsets share the error of HSE06's gap. In our tests on 44 magnetic insulators of 3d metals, HSE06 missed the measured gap, mostly an edge of absorption, by 0.7 eV on average, and was usually too wide.", "The remaining notes are on the crystal's structure and ground state.", "In our tests on oxides, the gap in r²SCAN with a U missed measured ones by 0.5 eV on average, and was about as often too wide as too narrow.", "r²SCAN+U can choose the wrong magnetic order, or give one to a crystal that really has none."], "caution": "Some of these results are doubtful; see the notes after them.", "values": {"refractive_index_at_long_wavelengths": 2.06, "electronic_permittivity": 4.24, "refractive_index_at_589_nm": 2.12, "refractive_index_at_589_nm_by_polarisation": {"nearly perpendicular to the ab plane": 2.09, "at 13° from a": 2.14, "at 42° from b": 2.14}, "birefringence_at_long_wavelengths": 0.045, "birefringence_at_589_nm": 0.052, "abbe_number": null, "onset_of_direct_absorption_at_1_per_μm_eV": 2.81, "onset_above_band_gap_eV": 2.09, "onset_of_direct_absorption_at_10_per_μm_eV": 3.85, "direct_absorption_at_589_nm_per_μm": 0.35, "efficiency_of_an_ideal_solar_cell_0.5_μm_thick_by_direct_absorption_percent": 5.9}, "structure": {"cell": {"a": 5.393, "b": 5.43, "c": 5.7, "alpha": 91.18, "beta": 117.46, "gamma": 119.51}, "sites": [["Fe", "1a", 0, 0, 0], ["In", "1a", 0.4266, 0.2122, 0.6457], ["In", "1a", 0.4328, 0.714, 0.1537], ["Sn", "1a", 0.0103, 0.5049, 0.5211], ["O", "1a", 0.1948, 0.7901, 0.3282], ["O", "1a", 0.1985, 0.8964, 0.819], ["O", "1a", 0.4985, 0.6102, 0.8137], ["O", "1a", 0.5308, 0.4052, 0.3261], ["O", "1a", 0.9176, 0.1231, 0.3179], ["O", "1a", 0.918, 0.311, 0.8142]], "relaxed_in": "r²SCAN+U (U = 2.5 eV on Fe)", "starting_structure": "a calculated one from the Alexandria database"}, "ground_state": {"method": "r²SCAN+U", "program": "dft", "energy_above_hull_meV_per_atom": 27, "magnetic_order": "antiferromagnetic"}, "notes_on_the_results": {"notes": ["Every transition is moved up by 0.43 eV, which makes the least direct gap 0.75 eV, as in HSE06. The band gap in HSE06 is 0.72 eV, and without phonons nothing is absorbed between the two.", "The transition across r²SCAN+U's least direct gap is weak: its Kane energy 2|p|²/m is 0.03 eV, as a mean over polarisations. The first transition at that point whose mean Kane energy is 1 eV or more lies 2.42 eV higher.", "Direct absorption that is under 1 per μm, but can still matter in a thick piece, begins at the least direct gap of 0.75 eV.", "Some polarisation reaches 1 per μm at 2.61 eV, and at 3.01 eV all of them do, a spread of 0.40 eV. The first polarisation lies at 23° from b and the last at 33° from c, 87° apart.", "Up to 8 eV, the mean ε₂, smoothed, has a peak of 3.6 at 7.3 eV.", "Light of 589 nm lies above the direct gap, so the index there is the real part of a complex one, which we haven't tested and which can change fast with the wavelength. The mean index rises by 0.0597 from 656 to 486 nm, for an Abbe number of 18.8, which doesn't count, since the crystal absorbs at or near those wavelengths.", "Sunlight (AM1.5G) offers 59.6 mA/cm² above the band gap of 0.72 eV, of which a film 500 nm thick on a mirror, with no reflection at its front, absorbs 15.6. With only the radiative loss of a perfect absorber with that gap, a film's efficiency would be 5.9%. That is as uncertain as the absorption near the edge.", "The shift exceeds the gap that it corrects, so the strength of the absorption near the edge is uncertain. Where that absorption is strong, the index is uncertain too, even at long wavelengths. In a magnet one shift for all transitions is crude, and those within an ion's own shell, which colour many such crystals, are missing.", "The remaining notes are on the crystal's structure and ground state.", "The lowest calculated mixture of competing phases rests on the fitted energy of Fe, with which that metal's compounds are usually off by 0.1 eV for each of its atoms, and seldom by over 0.3. Alloys and other metal-rich compounds of Fe are left out in r²SCAN+U, and one of them might lower the mixture."]}, "run_times": {"this_property": ["HSE06 single point with band energies, 2 runs (20 atoms, 36 k-points, bands at 7 k-points, spin-polarised): 2.8 to 3.1 min each on 16 vCPUs (AMD EPYC).", "PBEsol+U single point, 2 runs (20 atoms, 12 k-points, spin-polarised): 22 to 36 s each on 4 vCPUs (AMD EPYC).", "PBEsol+U search for the lowest filling of the orbitals (20 atoms, 12 k-points, spin-polarised, light settings): 69 s on 4 vCPUs (AMD EPYC).", "HSE06 single point with band energies (20 atoms, 36 k-points, bands at 7 k-points, spin-polarised): 16 min on 16 vCPUs (AMD EPYC).", "r²SCAN+U single point with independent-particle optics, 2 runs (20 atoms, 196 k-points, spin-polarised): 4.0 min (1 k-point for the optics, 34 empty bands) and 52 min (66 empty bands) on 16 vCPUs (AMD EPYC).", "Together these used 21 vCPU-hours."]}}